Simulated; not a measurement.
{"material": "amorphous Y₁O₀.₉₁N₀.₃₉ on monolayer MoS₂", "family": "amorphous insulators on monolayer channels", "design": {"channel": "MoS2", "host": "Y", "guest": null, "share": 0.5, "nitrogen": 0.3}, "what": "one periodic stack of partly crystallised Y₁O₀.₉₁N₀.₃₉ and monolayer MoS₂, with two interfaces", "formula": "Mo12Y48H8N20O46S24", "method": "A stack is periodic, with one perfect trigonal prismatic sheet of 12 formula units between the two faces of a film of the insulator. The film was melted and quenched alone by the learned potential PET-MAD, with every mass set to 25 u, and four hydrogens on each face, which extra anions balance (two H₂O in an oxide). Restraints kept it within 21 Å, the anions apart, and each hydrogen on an anion near its face. That potential, with D3's dispersion, laid the sheet on the film and set the stack's height. Then r²SCAN+rVV10 relaxed its atoms for up to about eight steps at Γ, and r²SCAN at one other k-point lined up the sheet and the film's middle by the potentials at their atoms. The insulator's edges are medians over 6 cells of the glass alone, which PET-MAD quenched and r²SCAN relaxed. They are from PBE0 with 1/ε∞ of exact exchange, in one snapshot of PET-MAD's zero-point and 300 K vibrations. The sheet is cut from the 2H crystal, as r²SCAN+rVV10 relaxes that. Its edges are the free sheet's in HSE06, each moved as spin–orbit coupling moves r²SCAN's. The code is our DFT code, but for the crystal, the spin–orbit shifts and the glass's ε∞, which are VASP's.", "check_against_measurements": {"summary": "This method failed its check, against 20 barriers for holes by photoemission on MoS₂ and WS₂ of one or more layers. A change of insulator was 1.31 eV off (root mean square), where 0.5 was allowed and predicting no change gives 1.28. The values were 1.0 eV off, and the worst, one each of TiO₂ and ZnO, 2.5 eV. Three changes of channel on silica were 0.95 eV off, against 0.57. Six conduction edges by internal photoemission were from 0.4 eV too low to 1.4 eV too high. These figures are from before hydrogen was tethered to the anions in the melt. The channel's gap, which the barrier for electrons subtracts, is unchecked, as are the density, the permittivity and the bonds.", "properties": {}}, "caveats": ["The barriers rest on the dipoles of the film's faces, which the potential and the assumed amount of hydrogen set, and the standard errors leave that out. The potential feels no long-range field, and nothing keeps a film unpolarised. So a stack's barriers are for the film's middle, between faces whose own can differ by 2 eV. An insulator that is grown on a sheet may meet it quite differently, and its screening of the sheet's gap isn't included.", "A stack has a gap if r²SCAN gives it over 0.3 eV at its one k-point. The others are averaged in, and the mean is unsound if they are the majority.", "By our own rule, a cell is partly crystallised if its cations' strongest Bragg peak is over half a perfect crystal's. Glassy ones have 0.15 to 0.4 of it, and some lie between.", "The hybrid's gaps of these glasses can miss those of real films by about 2 eV either way. Silica's is 9.9 eV against a measured 8.9 (Afanas'ev and Stesmans, 2000).", "The quick quench leaves defects in some films, such as molecules of water, or silicon with under four anions."], "caution": "Some of these results are doubtful; see the notes after them.", "this_stack": {"electron_barrier_ev": null, "hole_barrier_ev": null, "r2scan_gap_at_one_k_point_ev": 0.057}, "mean_of_all_stacks": {"electron_barrier_ev": null, "hole_barrier_ev": null, "percent_with_a_gap": 18.75}, "partly_crystallised": true, "strongest_bragg_peak_of_the_cations": 0.555, "closest_pair_across_without_hydrogen": {"atoms": "S–N", "angstrom": 2.3}, "hydrogens_on_no_anion": 0, "oxygens_with_two_or_more_hydrogens": 0, "quench_ps": 14.7, "structure_from_learned_potential": {"lattice_angstrom": [[11.0, 0.0, 0.0], [-5.5, 9.526, 0.0], [0.0, 0.0, 24.987]], "sites_fractional": [["Mo", 0.1797, 0.6662, 0.0592], ["S", 0.8415, 0.3313, 0.9957], ["S", 0.8452, 0.3313, 0.1209], ["Mo", 0.3442, 0.0001, 0.058], ["S", 0.0141, 0.6657, 0.9985], ["S", 0.0121, 0.6654, 0.122], ["Mo", 0.1759, 0.1638, 0.0573], ["S", 0.8459, 0.8324, 0.9965], ["S", 0.8427, 0.8299, 0.1209], ["Mo", 0.3446, 0.4999, 0.0551], ["S", 0.009, 0.1634, 0.9951], ["S", 0.0122, 0.1666, 0.1201], ["Mo", 0.5109, 0.831, 0.0584], ["S", 0.1743, 0.4994, 0.9953], ["S", 0.1743, 0.4919, 0.1171], ["Mo", 0.5123, 0.3316, 0.0577], ["S", 0.1773, 0.9977, 0.9954], ["S", 0.1781, 0.0012, 0.1208], ["Mo", 0.6767, 0.6639, 0.0572], ["S", 0.3445, 0.3293, 0.9948], ["S", 0.3436, 0.3347, 0.1172], ["Mo", 0.8452, 0.9985, 0.0591], ["S", 0.5123, 0.6676, 0.9936], ["S", 0.5106, 0.6627, 0.1191], ["Mo", 0.6771, 0.1649, 0.0589], ["S", 0.345, 0.8328, 0.9958], ["S", 0.3466, 0.8371, 0.12], ["Mo", 0.8435, 0.4976, 0.0591], ["S", 0.5111, 0.1644, 0.9959], ["S", 0.5103, 0.1658, 0.1209], ["Mo", 0.0124, 0.8329, 0.0592], ["S", 0.6785, 0.4978, 0.9955], ["S", 0.6761, 0.499, 0.1206], ["Mo", 0.0074, 0.3286, 0.0566], ["S", 0.6793, 0.9976, 0.9986], ["S", 0.6772, 0.9976, 0.1212], ["O", 0.6797, 0.1852, 0.7814], ["Y", 0.8351, 0.1138, 0.8286], ["Y", 0.0613, 0.5244, 0.6457], ["Y", 0.5147, 0.5816, 0.5367], ["Y", 0.8678, 0.5537, 0.5283], ["Y", 0.1242, 0.7513, 0.8435], ["O", 0.0268, 0.0786, 0.8573], ["Y", 0.8857, 0.8548, 0.8739], ["O", 0.9595, 0.9374, 0.5935], ["O", 0.4028, 0.1573, 0.4698], ["Y", 0.7355, 0.985, 0.344], ["O", 0.9385, 0.151, 0.5288], ["O", 0.9203, 0.6636, 0.887], ["O", 0.5739, 0.7603, 0.3543], ["O", 0.6476, 0.9523, 0.2626], ["Y", 0.2375, 0.3959, 0.2214], ["O", 0.8954, 0.9408, 0.3155], ["Y", 0.2426, 0.9204, 0.4812], ["N", 0.6975, 0.8475, 0.8433], ["Y", 0.1608, 0.6853, 0.2676], ["Y", 0.1995, 0.4279, 0.7874], ["O", 0.5383, 0.1165, 0.6372], ["Y", 0.2852, 0.9672, 0.3467], ["Y", 0.3047, 0.2818, 0.4375], ["O", 0.7863, 0.0614, 0.6348], ["Y", 0.0996, 0.8404, 0.6046], ["O", 0.0125, 0.4392, 0.5635], ["N", 0.4254, 0.934, 0.4179], ["O", 0.1447, 0.235, 0.6393], ["O", 0.5143, 0.4178, 0.397], ["Y", 0.466, 0.3771, 0.3077], ["O", 0.4674, 0.2705, 0.8444], ["N", 0.1991, 0.1322, 0.3595], ["N", 0.2959, 0.4533, 0.8759], ["N", 0.3331, 0.4813, 0.3052], ["O", 0.8378, 0.7008, 0.3741], ["N", 0.7322, 0.5117, 0.7446], ["N", 0.8475, 0.3456, 0.6778], ["Y", 0.5111, 0.4105, 0.7744], ["Y", 0.3016, 0.7526, 0.7336], ["O", 0.2506, 0.2613, 0.7866], ["O", 0.8251, 0.0421, 0.7466], ["O", 0.6263, 0.5888, 0.27], ["O", 0.1387, 0.5815, 0.3498], ["Y", 0.5058, 0.0227, 0.2551], ["O", 0.4466, 0.3189, 0.6924], ["O", 0.108, 0.9661, 0.6966], ["O", 0.332, 0.7583, 0.8266], ["N", 0.6471, 0.0845, 0.8855], ["O", 0.5027, 0.1548, 0.3217], ["Y", 0.8515, 0.7269, 0.2875], ["O", 0.3519, 0.0058, 0.7511], ["Y", 0.1462, 0.1639, 0.5566], ["Y", 0.3455, 0.0983, 0.6719], ["Y", 0.1107, 0.0752, 0.2753], ["O", 0.0842, 0.0125, 0.4807], ["O", 0.4752, 0.5925, 0.7853], ["Y", 0.9254, 0.714, 0.7242], ["Y", 0.7579, 0.7406, 0.6163], ["Y", 0.6795, 0.1016, 0.6996], ["Y", 0.1591, 0.0309, 0.7814], ["O", 0.067, 0.6429, 0.7641], ["O", 0.7938, 0.9353, 0.4301], ["Y", 0.5022, 0.7021, 0.2685], ["O", 0.2751, 0.0645, 0.5848], ["Y", 0.2643, 0.2341, 0.8776], ["Y", 0.8551, 0.9166, 0.5125], ["Y", 0.9706, 0.6043, 0.3879], ["Y", 0.6578, 0.8027, 0.7541], ["N", 0.3216, 0.2445, 0.2379], ["Y", 0.9568, 0.0524, 0.6733], ["Y", 0.4755, 0.0813, 0.8287], ["N", 0.1, 0.8562, 0.2825], ["O", 0.6296, 0.8251, 0.5605], ["Y", 0.1256, 0.3691, 0.3455], ["Y", 0.3653, 0.7169, 0.382], ["O", 0.5645, 0.5445, 0.6225], ["Y", 0.685, 0.4207, 0.6553], ["O", 0.4065, 0.9166, 0.5411], ["Y", 0.3331, 0.4407, 0.6495], ["O", 0.0844, 0.7429, 0.529], ["Y", 0.6369, 0.6488, 0.4163], ["O", 0.6985, 0.3624, 0.5707], ["N", 0.6742, 0.1467, 0.4973], ["O", 0.9848, 0.3367, 0.8129], ["Y", 0.5068, 0.1643, 0.5476], ["Y", 0.5527, 0.9046, 0.485], ["O", 0.9067, 0.5489, 0.2944], ["N", 0.1277, 0.3503, 0.4344], ["Y", 0.4667, 0.6858, 0.8628], ["Y", 0.5752, 0.1723, 0.4126], ["Y", 0.4477, 0.824, 0.6113], ["Y", 0.0, 0.9428, 0.3964], ["N", 0.8982, 0.641, 0.6319], ["N", 0.3038, 0.6285, 0.2161], ["O", 0.1197, 0.8257, 0.4081], ["O", 0.9839, 0.8282, 0.8027], ["O", 0.237, 0.7821, 0.6516], ["O", 0.8051, 0.815, 0.6961], ["N", 0.7428, 0.6681, 0.5048], ["Y", 0.8218, 0.2281, 0.58], ["Y", 0.2112, 0.4959, 0.507], ["O", 0.3394, 0.603, 0.5891], ["Y", 0.8939, 0.2477, 0.4547], ["N", 0.3151, 0.368, 0.5267], ["N", 0.0402, 0.2518, 0.2656], ["O", 0.7765, 0.1844, 0.3795], ["O", 0.8939, 0.4593, 0.4524], ["N", 0.4365, 0.658, 0.4623], ["O", 0.5226, 0.8556, 0.7023], ["N", 0.2303, 0.5277, 0.7046], ["O", 0.2429, 0.9809, 0.8548], ["Y", 0.8568, 0.403, 0.7653], ["N", 0.3674, 0.84, 0.3006], ["H", 0.8475, 0.4512, 0.2859], ["H", 0.3221, 0.6772, 0.1801], ["H", 0.3629, 0.2207, 0.2058], ["H", 0.9422, 0.2072, 0.2492], ["H", 0.2301, 0.4508, 0.9055], ["H", 0.8845, 0.6008, 0.917], ["H", 0.6262, 0.0046, 0.911], ["H", 0.6725, 0.168, 0.9102]]}, "structure_after_r2scan": {"lattice_angstrom": [[11.0, 0.0, 0.0], [-5.5, 9.526, 0.0], [0.0, 0.0, 24.987]], "sites_fractional": [["Mo", 0.2437, 0.7101, 0.0614], ["S", 0.907, 0.3785, 0.9966], ["S", 0.9118, 0.3785, 0.1219], ["Mo", 0.4103, 0.0476, 0.0601], ["S", 0.0805, 0.7125, 0.9986], ["S", 0.0771, 0.7122, 0.1238], ["Mo", 0.2436, 0.2128, 0.0589], ["S", 0.9095, 0.8769, 0.9973], ["S", 0.9103, 0.8786, 0.1225], ["Mo", 0.4062, 0.5451, 0.0586], ["S", 0.0768, 0.2117, 0.9956], ["S", 0.0764, 0.2128, 0.1205], ["Mo", 0.5776, 0.8791, 0.0604], ["S", 0.2436, 0.5502, 0.9958], ["S", 0.2423, 0.5425, 0.1217], ["Mo", 0.5758, 0.3787, 0.0614], ["S", 0.2442, 0.0459, 0.9969], ["S", 0.2425, 0.0469, 0.1218], ["Mo", 0.7421, 0.7124, 0.0601], ["S", 0.4112, 0.3787, 0.9969], ["S", 0.4066, 0.38, 0.1221], ["Mo", 0.9098, 0.044, 0.0594], ["S", 0.5754, 0.7129, 0.9967], ["S", 0.5732, 0.7097, 0.1225], ["Mo", 0.7421, 0.2115, 0.0601], ["S", 0.4095, 0.8785, 0.9986], ["S", 0.4119, 0.8822, 0.1233], ["Mo", 0.9116, 0.5458, 0.0603], ["S", 0.5759, 0.214, 0.9985], ["S", 0.5766, 0.2115, 0.1238], ["Mo", 0.0777, 0.8789, 0.0599], ["S", 0.7417, 0.5443, 0.9993], ["S", 0.7449, 0.5472, 0.1229], ["Mo", 0.0779, 0.3814, 0.057], ["S", 0.7445, 0.0454, 0.9985], ["S", 0.7451, 0.046, 0.1224], ["O", 0.6598, 0.166, 0.7817], ["Y", 0.8101, 0.097, 0.8276], ["Y", 0.0375, 0.5089, 0.6462], ["Y", 0.4941, 0.5634, 0.5356], ["Y", 0.8507, 0.541, 0.5283], ["Y", 0.1043, 0.7384, 0.8413], ["O", 0.0048, 0.0639, 0.858], ["Y", 0.8678, 0.8417, 0.8731], ["O", 0.9383, 0.9206, 0.5921], ["O", 0.3879, 0.1446, 0.4685], ["Y", 0.7174, 0.97, 0.3449], ["O", 0.924, 0.1407, 0.528], ["O", 0.9158, 0.6609, 0.8927], ["O", 0.5531, 0.7444, 0.3534], ["O", 0.63, 0.9372, 0.2623], ["Y", 0.2232, 0.3852, 0.2205], ["O", 0.8775, 0.928, 0.3161], ["Y", 0.2247, 0.9092, 0.4821], ["N", 0.6786, 0.8332, 0.8429], ["Y", 0.1367, 0.674, 0.2662], ["Y", 0.177, 0.4109, 0.7876], ["O", 0.5196, 0.1292, 0.6402], ["Y", 0.2684, 0.9548, 0.3456], ["Y", 0.2823, 0.264, 0.4364], ["O", 0.7617, 0.0468, 0.633], ["Y", 0.0814, 0.8238, 0.6055], ["O", 0.9963, 0.4248, 0.5642], ["N", 0.4132, 0.9228, 0.415], ["O", 0.1421, 0.2055, 0.642], ["O", 0.4898, 0.4073, 0.3954], ["Y", 0.4476, 0.3652, 0.3073], ["O", 0.4463, 0.2544, 0.8459], ["N", 0.18, 0.1126, 0.359], ["N", 0.2771, 0.4405, 0.8762], ["N", 0.3116, 0.4677, 0.3013], ["O", 0.8199, 0.6868, 0.3746], ["N", 0.7102, 0.4931, 0.745], ["N", 0.8276, 0.3291, 0.678], ["Y", 0.492, 0.3981, 0.7758], ["Y", 0.2791, 0.7333, 0.7313], ["O", 0.2298, 0.2455, 0.7882], ["O", 0.8045, 0.0257, 0.7451], ["O", 0.6064, 0.5754, 0.2702], ["O", 0.1207, 0.5729, 0.3475], ["Y", 0.4929, 0.0132, 0.255], ["O", 0.4269, 0.3155, 0.6939], ["O", 0.081, 0.9428, 0.6953], ["O", 0.3138, 0.7516, 0.8248], ["N", 0.6156, 0.0567, 0.8864], ["O", 0.4834, 0.1427, 0.3201], ["Y", 0.8315, 0.7141, 0.2884], ["O", 0.3293, 0.0039, 0.7495], ["Y", 0.128, 0.1462, 0.5558], ["Y", 0.3153, 0.0978, 0.6704], ["Y", 0.0909, 0.0624, 0.2765], ["O", 0.0681, 0.0019, 0.4796], ["O", 0.4545, 0.5816, 0.7848], ["Y", 0.9009, 0.6957, 0.7236], ["Y", 0.7381, 0.7186, 0.6142], ["Y", 0.6562, 0.0887, 0.6982], ["Y", 0.1352, 0.0155, 0.7798], ["O", 0.0454, 0.6268, 0.7627], ["O", 0.7724, 0.9177, 0.4297], ["Y", 0.485, 0.6905, 0.2685], ["O", 0.2552, 0.045, 0.5816], ["Y", 0.2423, 0.2172, 0.8773], ["Y", 0.8328, 0.9028, 0.5129], ["Y", 0.9533, 0.5917, 0.3882], ["Y", 0.6379, 0.7896, 0.7522], ["N", 0.301, 0.2324, 0.2359], ["Y", 0.9318, 0.0317, 0.6712], ["Y", 0.4505, 0.0636, 0.8268], ["N", 0.0784, 0.8414, 0.2805], ["O", 0.6098, 0.808, 0.5585], ["Y", 0.105, 0.3624, 0.3431], ["Y", 0.3459, 0.7049, 0.3812], ["O", 0.544, 0.5249, 0.6199], ["Y", 0.6584, 0.397, 0.6549], ["O", 0.3939, 0.9063, 0.5411], ["Y", 0.3147, 0.4248, 0.6494], ["O", 0.0676, 0.7302, 0.5282], ["Y", 0.6199, 0.6361, 0.4161], ["O", 0.6845, 0.3466, 0.5686], ["N", 0.6558, 0.13, 0.4951], ["O", 0.9632, 0.3211, 0.8138], ["Y", 0.4881, 0.151, 0.5474], ["Y", 0.5345, 0.8899, 0.4838], ["O", 0.8849, 0.5358, 0.2943], ["N", 0.1122, 0.3428, 0.4317], ["Y", 0.4465, 0.6761, 0.8602], ["Y", 0.5586, 0.159, 0.4119], ["Y", 0.4269, 0.8023, 0.6099], ["Y", 0.9816, 0.9259, 0.3972], ["N", 0.8793, 0.6232, 0.6308], ["N", 0.2872, 0.6218, 0.2085], ["O", 0.1052, 0.8128, 0.4075], ["O", 0.9619, 0.8113, 0.8021], ["O", 0.2167, 0.7602, 0.6499], ["O", 0.7815, 0.7971, 0.6936], ["N", 0.7236, 0.6529, 0.504], ["Y", 0.8044, 0.2161, 0.5788], ["Y", 0.1891, 0.479, 0.5084], ["O", 0.3213, 0.585, 0.5872], ["Y", 0.8778, 0.2359, 0.4535], ["N", 0.2937, 0.3508, 0.525], ["N", 0.0242, 0.2438, 0.2631], ["O", 0.7632, 0.174, 0.3779], ["O", 0.8779, 0.4455, 0.4526], ["N", 0.4138, 0.6454, 0.4618], ["O", 0.5014, 0.8423, 0.7007], ["N", 0.2093, 0.5092, 0.7046], ["O", 0.2191, 0.9677, 0.8539], ["Y", 0.836, 0.386, 0.7647], ["N", 0.3479, 0.8243, 0.2961], ["H", 0.8262, 0.4375, 0.2864], ["H", 0.332, 0.7209, 0.1921], ["H", 0.3495, 0.201, 0.2088], ["H", 0.9234, 0.1904, 0.2491], ["H", 0.2067, 0.4385, 0.9037], ["H", 0.8733, 0.588, 0.9191], ["H", 0.6068, 0.9783, 0.9105], ["H", 0.6356, 0.1362, 0.9126]]}, "definitions": "The barrier for holes is the channel's valence edge less the insulator's, and that for electrons is the insulator's conduction edge less the channel's. By our own rule, the glass's valence edge passes over one filled level for every 20 anions, which in oxides usually puts it 0.2 to 0.7 eV under the highest, and with nitrogen can put it further. Its conduction edge passes over up to as many empty levels that are spread over fewer than ten atoms.", "notes_on_the_results": {"caveats": ["Half or more of this design's stacks partly crystallised, so its mean barriers aren't those of a wholly amorphous insulator."], "why_null": "Most of this design's stacks have no gap, so charge can cross their interfaces and pin the line-up. The mean barriers are left null, as are those of each stack with no gap."}, "run_times": ["r²SCAN and HSE06 on the channel in our DFT code, 2 runs (3 to 12 atoms): 8 to 30 s each on 16 vCPUs (AMD EPYC, Intel Xeon).", "melt, quench and vibrations of the glass with PET-MAD, 6 runs (99 atoms): 997 to 1,136 s each on 4 vCPUs (Intel Xeon).", "r²SCAN relaxation of the glass in our DFT code, 6 runs (99 atoms): 90 to 743 s each on 16 vCPUs (AMD EPYC).", "levels of the glass in our DFT code, once with HSE06 and twice with dielectric-dependent PBE0, 6 runs (99 atoms): 201 to 365 s each on 16 vCPUs (AMD EPYC).", "melt and quench of the film with PET-MAD, 16 runs (122 atoms): 657 to 1,640 s each on 4 vCPUs (AMD EPYC, Intel Xeon).", "relaxation of the sheet on the film with PET-MAD and D3, 16 runs (158 atoms): 178 to 999 s each on 4 vCPUs (AMD EPYC, Intel Xeon).", "r²SCAN+rVV10 relaxation of the stack in our DFT code, 16 runs (158 atoms): 54 to 138 s each on 16 vCPUs (AMD EPYC, Intel Xeon)."]}